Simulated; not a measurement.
{"formula": "RbYO2", "space_group": "R-3m", "property": "doping limits", "method": {"name": "r²SCAN supercells of the charged native defects, at one k-point, corrected for their size, and set against HSE06's band edges", "program": "VASP 6.6.1, with our DFT code for the band edges and the permittivity, and pydefect 0.10.1 for the correction", "known_error": "Where two crystals' limits differed by 0.75 eV or more, the one with the lower value had reached the higher measured carrier density in 26 of 26 p-type pairs, mostly against three oxides, and 36 of 47 n-type ones, and in wide gaps the limits can be too hopeful by 0.7 eV or more."}, "notes": ["The limits are from vacancies of Rb, Y and O; interstitial Rb, Y and O; the antisites O on Rb, O on Y, Rb on O, Y on O, Y on Rb and Rb on Y. Net charges are in brackets, with any spin. With its electrons paired, each is taken at its usual charges, or, if it has none, at growing charges of both signs, up to one that is too great for it, and beyond 4 only as far as its ions' full charges lead. Unpaired electrons are tried where one of those states has a level for them. A listed state needn't be the defect's stable one anywhere in the gap, and at a high charge may include carriers that the host traps beside it. The supercell has 48 atoms, and its images lie 9.7 Å apart. There, at one mean-value k-point, away from Γ, VASP relaxed 62 defect structures with PBEsol, and then, with r²SCAN, each defect's best at each charge that it held. A relaxation stops, often at its first step in the second functional, once it is predicted to gain under 4 meV more in the first or 8 meV in the second, and that gain is counted. One that runs out of steps may have up to 50 meV left. The size correction (after Kumagai and Oba) uses a static permittivity of 9.9 to 16.1 by axis.", "A limit is the Fermi level at which the first of these native defects costs nothing, and says nothing of whether a dopant dissolves or is shallow.", "The remaining notes are on the crystal's structure and ground state.", "The gap in r²SCAN is typically 20 to 30% too narrow, by our tests."], "caution": "Some of these results are doubtful; see the notes after them.", "structure": {"cell": {"a": 3.482, "c": 19.517}, "sites": [["Rb", "3a", 0, 0, 0], ["Y", "3b", 0, 0, 0.5], ["O", "6c", 0, 0, 0.2253]], "relaxed_in": "r²SCAN", "starting_structure": "a calculated one from the Materials Project"}, "values": {"host_band_gap_eV": 5.16, "p_type_limit_above_valence_band_eV": 0.46, "n_type_limit_below_conduction_band_eV": 1.24, "growth_for_these_limits": "the best for each doping", "are_only_lower_bounds": true}, "ground_state": {"method": "r²SCAN", "program": "our DFT code", "energy_above_hull_meV_per_atom": 0, "magnetic_order": "none"}, "notes_on_the_results": {"notes": ["Aligned by the mean electrostatic potential, HSE06's valence-band top lies 0.74 eV below r²SCAN's, and its conduction-band bottom 0.28 eV above r²SCAN's, whose gap is 4.14 eV with the supercell's settings. The chemical potentials are bounded by the crystal's competing phases, calculated in our DFT code with r²SCAN at 0 K, and by O₂ at 1000 K and 1 bar, with free energies from CODATA and the NIST-JANAF tables. Any lower form of its own formula is ignored.", "p-type limit: 0.46 eV, counted from the valence-band top into the gap. With the Fermi level there, the O vacancy (2+) costs nothing. This is in the growth that favours p-type doping most, with chemical potentials, counted from the elements at 0 K, of −1.15 eV for Rb, −8.47 eV for Y and −1.10 eV for O, in equilibrium with O₂ gas at 1000 K and 1 bar and solid Rb₂O₂ from the Materials Project.", "In that growth, with the Fermi level at the valence-band top, the formation energies, in the order in which the donors would pin it, are −0.92 eV for the O vacancy (2+), −0.40 eV for Y on Rb (2+), 0.73 eV for Rb on O (3+), 2.09 eV for interstitial Y (3+), 6.06 eV for Y on O (5+), 6.22 eV for Y on O (4+, spin 1/2), 1.72 eV for the O vacancy (+, spin 1/2), 4.90 eV for Rb on O (2+, spin 1/2), 2.81 eV for interstitial Rb (+), 8.93 eV for Y on O (3+), 6.14 eV for interstitial Y (2+, spin 1/2), 4.88 eV for O on Y (+, spin 1), 11.82 eV for Y on O (2+, spin 1/2), 9.98 eV for Rb on O (+, spin 1) and 15.62 eV for Y on O (+). Around the O vacancy (2+), its 3 nearest Y (at first 2.31 Å away) move about 0.25 Å outwards.", "n-type limit: 1.24 eV, counted from the conduction-band bottom into the gap. With the Fermi level there, the Rb vacancy (−) costs nothing. This is in the growth that favours n-type doping most, with chemical potentials, counted from the elements at 0 K, of 0.00 eV for Rb, −3.25 eV for Y and −4.28 eV for O, in equilibrium with elemental Rb and solid Y₂O₃ from the Materials Project.", "In that growth, with the Fermi level at the conduction-band bottom, the formation energies, in the order in which the acceptors would pin it, are −1.24 eV for the Rb vacancy (−), −0.91 eV for the Y vacancy (3−), −0.50 eV for Rb on Y (2−), 0.44 eV for O on Rb (3−), 2.04 eV for O on Y (5−), 1.52 eV for interstitial O (2−), 3.27 eV for O on Y (4−, spin 1/2), 1.75 eV for O on Rb (2−, spin 1/2), 3.58 eV for O on Y (3−), 2.60 eV for the Y vacancy (2−, spin 1/2), 3.21 eV for Rb on Y (−, spin 1/2), 6.79 eV for O on Y (2−, spin 1/2), 3.44 eV for O on Rb (−), 3.45 eV for interstitial O (−, spin 1/2), 14.06 eV for Y on O (3−), 13.68 eV for Y on O (2−, spin 1/2), 10.29 eV for O on Y (−, spin 1) and 12.01 eV for Y on O (−). Where a defect costs more at a greater charge, by these energies it never takes that charge with the Fermi level in the gap. Around the Rb vacancy (−), its 6 nearest O (at first 2.91 Å away) move about 0.1 Å outwards, and its 6 nearest Rb (at first 3.48 Å away) move about 0.15 Å inwards.", "HSE06 often falls short in a gap this wide. DD-RSH-CAM, a hybrid whose exact exchange follows the crystal's screening in r²SCAN, puts the band edges 6.8 eV apart, by our DFT code and without spin–orbit coupling. In oxides that is often 0.5 eV or more too wide. With its edges in place of HSE06's, the same defects would give a p-type limit of 1.56 eV and an n-type limit of 1.78 eV. In our tests on four oxides and nitrides, published n-type limits lay within about 0.2 eV of DD-RSH-CAM's, and three p-type ones between the two hybrids'.", "O on Rb (+), O on Y (3+) and O on Y (2+) are left out, since each doesn't hold that charge here, and takes electrons from the valence band or from distant atoms. Rb on O (−) is left out, since it doesn't hold that charge here, and gives electrons to the conduction band or to distant atoms. Whether a defect holds a charge was tested only in PBEsol or r²SCAN, so a state that is left out might be held with the Fermi level between r²SCAN's band edge and HSE06's. The p-type limit lies beyond r²SCAN's own band edge, so such a state could pin the Fermi level sooner. A hole or an electron in a wide orbital that is made of a band's own states is taken to move with that band's edge from r²SCAN to HSE06. The formation energies above include that change, which is 0.28 eV for Rb on O (+, spin 1).", "A self-trapped hole in the perfect crystal, which isn't counted here, costs nothing with the Fermi level 0.51 eV above the valence-band top, so by this method it pins the Fermi level there first.", "Another form of this crystal is 2 meV per atom lower, so this one may be unstable to a distortion that this supercell can't hold."]}, "run_times": {"this_property": ["Our DFT code, r²SCAN single point (4 atoms, 196 k-points): 5 s on 4 vCPUs (AMD EPYC).", "Our DFT code, HSE06 single point with band energies (4 atoms, 81 k-points, bands at 2 k-points): 13 s on 16 vCPUs (AMD EPYC).", "Our DFT code, r²SCAN single point with band energies (4 atoms, 432 k-points, bands at 4 k-points): 6 s on 4 vCPUs (AMD EPYC).", "Our DFT code, r²SCAN DFPT Γ-point phonons, permittivity and Born charges with their ground state (4 atoms, 196 k-points, further k-points of its own for the field's response): 11 s on 4 vCPUs (AMD EPYC 9R45).", "pydefect, finite-size charge corrections, 98 runs: 2 to 3 s each on 4 vCPUs, summing to 3.3 min.", "Our DFT code, r²SCAN DFPT permittivity and Born charges with their ground state (4 atoms, 196 k-points, further k-points of its own for the field's response): 5 s on 4 vCPUs (Intel Xeon 6975P-C).", "Our DFT code, RPA@r²SCAN dielectric matrix at one q-point with its ground state (4 atoms, 16 k-points, 613 empty bands, 150 eV screening cutoff): 8 s on 4 vCPUs (Intel Xeon).", "Our DFT code, DD-RSH-CAM single point (4 atoms, 81 k-points): 11 s on 16 vCPUs (Intel Xeon).", "Our DFT code, DD-RSH-CAM's screened stand-in single point with band energies (4 atoms, 81 k-points, bands at 2 k-points): 17 s on 16 vCPUs (Intel Xeon).", "Its runs, timed or not, include those on the perfect crystal, and any on an element, but not those behind its hull of competing phases."]}}